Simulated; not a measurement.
{"formula": "V3OF5", "space_group": "C2/m", "property": "refractive index and optical absorption", "method": {"name": "r²SCAN+U by independent particles, moved to HSE06's gap, without excitons, local fields, phonons or spin–orbit coupling", "program": "dft", "known_error": "We have no test on magnets, and in our tests on 54 other crystals with direct gaps over 1.2 eV, it missed the refractive index measured below the gap by 3% on average."}, "notes": ["Those differ slightly, which adds to the error of any difference between the runs, and can by itself fail a check.", "In a magnet one shift for all transitions is crude, and those within an ion's own shell, which colour many such crystals, are missing. Its magnetic order, with its orbitals, has less symmetry than the given structure, and so adds to any difference between polarisations. Domains, or warmth, would average that part out.", "HSE06 can hold up moments and open a false gap in a compound that is really a metal, as many with one d electron or a mixed valence are.", "The onsets share the error of HSE06's gap. In our tests on seven magnetic oxides of Ti or V, HSE06's gap was 0.9 to 2.2 eV wider than the measured one.", "The remaining notes are on the crystal's structure and ground state.", "In our tests on five chlorides and bromides, the gap in r²SCAN with a U was up to 1.5 eV too narrow. We have tested no fluoride, whose gap may be several eV too narrow.", "r²SCAN+U can choose the wrong magnetic order, or give one to a crystal that really has none."], "caution": "Some of these results are doubtful; see the notes after them.", "values": {"refractive_index_at_long_wavelengths": 3.23, "electronic_permittivity": 10.4, "refractive_index_at_589_nm": 1.36, "refractive_index_at_589_nm_by_polarisation": {"at 19° from a": 1.05, "at 40° from c": 1.33, "along b": 1.63}, "birefringence_at_long_wavelengths": 2.292, "birefringence_at_589_nm": 0.577, "abbe_number": null, "onset_of_direct_absorption_at_1_per_μm_eV": 0.47, "onset_above_band_gap_eV": 0.0, "onset_of_direct_absorption_at_10_per_μm_eV": 0.49, "direct_absorption_at_589_nm_per_μm": 0.31, "efficiency_of_an_ideal_solar_cell_0.5_μm_thick_by_direct_absorption_percent": 10.5}, "structure": {"cell": {"a": 9.179, "b": 6.804, "c": 7.313, "beta": 110.74}, "sites": [["V", "2a", 0, 0, 0], ["V", "2c", 0, 0, 0.5], ["V", "4i", 0.3153, 0, 0.3382], ["V", "4i", 0.3353, 0, 0.8309], ["O", "4i", 0.0964, 0, 0.2937], ["F", "4g", 0, 0.3013, 0], ["F", "4i", 0.2324, 0, 0.0368], ["F", "4i", 0.4457, 0, 0.6336], ["F", "8j", 0.1681, 0.1999, 0.663]], "relaxed_in": "r²SCAN+U (U = 1 eV on V)", "starting_structure": "a calculated one from the Alexandria database"}, "ground_state": {"method": "r²SCAN+U", "program": "dft", "energy_above_hull_meV_per_atom": 31, "magnetic_order": "antiferromagnetic"}, "notes_on_the_results": {"notes": ["Every transition is moved up by 0.20 eV, which makes the least direct gap 0.47 eV, as in HSE06. That is also its band gap.", "The transition across r²SCAN+U's least direct gap is weak: its Kane energy 2|p|²/m is 0.09 eV, as a mean over polarisations. No transition at that point up to 3.0 eV higher has a mean Kane energy of 1 eV. But absorption is strong just above that gap, so the transition across the least direct gap doesn't describe the edge.", "Some polarisation reaches 1 per μm at 0.47 eV, and at 0.81 eV all of them do, a spread of 0.34 eV. The first polarisation lies nearly perpendicular to the ab plane and the last along b, 87° apart.", "Up to 7 eV, the mean ε₂, smoothed, has peaks of 16 at 0.6 eV and 1.3 at 4.0 eV.", "Light of 589 nm lies above the direct gap, so the index there is the real part of a complex one, which we haven't tested and which can change fast with the wavelength. The mean index rises by 0.3615 from 656 to 486 nm, for an Abbe number of 1.0, which doesn't count, since the crystal absorbs at or near those wavelengths.", "Sunlight (AM1.5G) offers 66.8 mA/cm² above the band gap of 0.47 eV, of which a film 500 nm thick on a mirror, with no reflection at its front, absorbs 53.7. With only the radiative loss of a perfect absorber with that gap, a film's efficiency would be 10.5%.", "Where absorption is strong near so narrow a direct gap, a small error in that gap changes the index greatly, even at long wavelengths. So the index, the permittivity and any birefringence may be far off."]}, "run_times": {"this_property": ["HSE06 single point with band energies, 2 runs (36 atoms, 24 k-points, spin-polarised): 93 s (bands at 6 k-points) and 2.6 min (bands at 7 k-points) on 32 vCPUs.", "PBEsol+U single point, 2 runs (36 atoms, 8 k-points, spin-polarised): 19 to 25 s each on 4 vCPUs (AMD EPYC).", "PBEsol+U search for the lowest filling of the orbitals (36 atoms, 8 k-points, spin-polarised, light settings): 3.2 min on 4 vCPUs (AMD EPYC).", "HSE06 single point with band energies (36 atoms, 24 k-points, bands at 6 k-points, spin-polarised): 9.1 min on 32 vCPUs (AMD EPYC).", "r²SCAN+U single point with independent-particle optics, 2 runs (36 atoms, 120 k-points, spin-polarised): 3.5 min (1 k-point for the optics, 101 empty bands) and 2.3 h (157 empty bands) on 16 vCPUs (AMD EPYC).", "Together these used 44 vCPU-hours."]}}